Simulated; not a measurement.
{"formula": "CoCl3F4", "space_group": "P-1", "property": "band gap", "method": {"name": "HSE06, without phonons or spin–orbit coupling", "program": "dft", "known_error": "In our tests on 44 magnetic insulators of 3d metals, HSE06 missed the measured gap, mostly an edge of absorption, by 0.7 eV on average, and was usually too wide."}, "notes": ["Whether the gap is direct is judged in the zone of the magnetic cell, which is twice as large as the crystal's primitive cell and folds its bands.", "HSE06 can hold up moments and open a false gap in a compound that is really a metal, as many with one d electron or a mixed valence are.", "The remaining notes are on the crystal's structure and ground state.", "r²SCAN+U+rVV10 can choose the wrong magnetic order, or give one to a crystal that really has none."], "caution": "The crystal's structure or ground state is in some doubt; see the notes after the results.", "values": {"band_gap_eV": 0.49, "gap_type": "indirect", "least_direct_gap_eV": 0.59, "sizes_of_the_largest_moments_within_atomic_spheres_μB": {"Co": 3.11, "F": 0.2, "Cl": 0.16}}, "structure": {"cell": {"a": 3.861, "b": 9.122, "c": 9.505, "alpha": 60.47, "beta": 92.78, "gamma": 88.34}, "sites": [["Co", "2i", -0.0354, 0.0181, 0.3262], ["Cl", "2i", 0.3324, 0.4094, 0.0369], ["Cl", "2i", 0.43, 0.6, 0.6223], ["Cl", "2i", 0.3074, 0.6175, 0.3032], ["F", "2i", 0.0739, 0.7903, 0.8805], ["F", "2i", 0.0283, 0.8466, 0.5685], ["F", "2i", -0.041, 0.8506, 0.2801], ["F", "2i", 0.5351, 0.9757, 0.6695]], "relaxed_in": "r²SCAN+U+rVV10 (U = 2.3 eV on Co)", "starting_structure": "a calculated one from the Alexandria database"}, "ground_state": {"method": "r²SCAN+U+rVV10", "program": "dft", "energy_above_hull_meV_per_atom": 63, "band_gap_eV": 0.0, "magnetic_order": "antiferromagnetic"}, "notes_on_the_results": {"notes": ["The remaining notes are on the crystal's structure and ground state.", "The crystal's relaxation moved far from the starting structure.", "The crystal comes out as a metal with its U, which suits insulators: a U favours moments, and an order of charges or orbitals that would open a gap can be missed."]}, "run_times": {"this_property": ["HSE06 single point with band energies, 3 runs (32 atoms, 3×3×3 k-mesh, spin-polarised): from 2.0 min (bands at 10 k-points) to 2.8 min (bands at 7 k-points) on 32 vCPUs (Intel Xeon), summing to 7.1 min.", "PBEsol+U single point, 2 runs (32 atoms, 8 k-points, spin-polarised): 18 to 26 s each on 4 vCPUs (Intel Xeon).", "PBEsol+U search for the lowest filling of the orbitals (32 atoms, 8 k-points, spin-polarised, light settings): 2.2 min on 4 vCPUs (Intel Xeon).", "Together these used 4.0 vCPU-hours."]}}